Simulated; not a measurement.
{"formula": "Na2LiCoF6", "space_group": "I4/m", "property": "relaxed structure and formation energy", "method": {"name": "r²SCAN+U (U = 2.3 eV on Co)", "program": "dft", "known_error": "On oxides and halides with a U in our tests, it missed measured formation enthalpies by 0.03 eV per atom and volumes by 1% on average. Its competing phases and elements may have used any of our builds. Put on one zero, their energies agreed within 0.13 meV per atom in nine of ten, but about one magnetic run in fifty ended in another state."}, "notes": ["A learned potential took the relaxation's first steps, and DFT finished it. No distortion of lower symmetry was looked for, except any that an order of spins or orbitals brings, so the crystal may be unstable against one.", "The hull is built from a list of measured and predicted phases of these elements, in the same method. Most of those were relaxed by a learned potential and then loosely by DFT, which in a few left the potential's cell as it was.", "The energies of the metals with a U, and of O₂, F₂ and Cl₂, each have a shift that is fitted to measured formation enthalpies.", "In our tests on fluorides of Cr and Co, the method favoured the metal's higher valence by about 0.2 eV per metal atom, which bears on the energy above the hull.", "A label such as F1 counts that element's sites, in the structure's order.", "The formation energy is relative to bcc Na, bcc Li, Co's fitted energy and F₂'s fitted energy.", "Our list of phases has no other structure of this formula, so none was compared.", "In a compound of low-spin Fe, Co or Ni without moments, the gap in r²SCAN+U can be too wide as well as too narrow."], "caution": "Some of these results are doubtful; see the notes after them.", "structure": {"cell": {"a": 5.256, "c": 7.614}, "sites": [["Na", "4d", 0, 0.5, 0.25], ["Li", "2a", 0, 0, 0], ["Co", "2b", 0, 0, 0.5], ["F", "4e", 0, 0, 0.2589], ["F", "8h", 0.2008, 0.3195, 0]], "relaxed_in": "r²SCAN+U (U = 2.3 eV on Co)", "before_relaxation": {"source": "a calculated one from the Open Quantum Materials Database", "space_group": "Fm-3m", "cell": {"a": 7.441}, "sites": [["Na", "8c", 0.25, 0.25, 0.25], ["Li", "4a", 0, 0, 0], ["Co", "4b", 0.5, 0.5, 0.5], ["F", "24e", 0.2544, 0, 0]]}}, "values": {"formation_energy_eV_per_atom": -2.724, "energy_above_hull_meV_per_atom": 13, "band_gap_eV": 3.67, "gap_is_direct": false, "least_direct_gap_eV": 3.72, "density_g_per_cm3": 3.57, "volume_Å3_per_atom": 10.52, "magnetic_order": "none", "dimensions_of_bonding": 3, "is_polar": false, "nearest_neighbours_Å": {"Co–F": 1.84, "Li–F": 1.97, "Na–F": 2.37}, "neighbours": {"Na": "12 F (4 at 2.37, 4 at 2.63 and 4 at 2.99 Å) [distorted NaF₁₂ cuboctahedron]", "Li": "6 F (2 at 1.97 and 4 at 1.98 Å) [LiF₆ octahedron]", "Co": "6 F at 1.84 Å [CoF₆ octahedron]", "F1": "1 Co at 1.84 Å, 1 Li at 1.97 Å and 4 Na at 2.63 Å", "F2": "1 Co at 1.84 Å, 1 Li at 1.98 Å and 4 Na (2 at 2.37 and 2 at 2.99 Å)"}, "shortest_distances_of_other_pairs_Å": {"Na–Li": 3.24, "Na–Co": 3.24, "Na–Na": 3.72, "Li–Co": 3.72}, "lowest_mixture_of_other_formulas": [{"formula": "Na3Li3Co2F12", "space_group": "Ia-3d", "share_of_atoms": 0.667, "formation_energy_eV_per_atom": -2.751, "structure_is_from": "the Materials Project"}, {"formula": "Na3CoF6", "space_group": "P2_1/c", "share_of_atoms": 0.333, "formation_energy_eV_per_atom": -2.708, "structure_is_from": "the Materials Project"}], "energy_above_that_mixture_meV_per_atom": 13}, "notes_on_the_results": {"notes": ["The crystal's relaxation began in space group Fm-3m with 10 atoms in the primitive cell, and didn't keep that symmetry.", "Through its 12 F, Na shares faces with 6 Na, 4 Li and 4 Co, and corners with 12 Na. Through its 6 F, Li shares faces with 8 Na, and corners with 6 Co. Through its 6 F, Co shares faces with 8 Na, and corners with 6 Li.", "This is the lowest state found from four collinear starts. With the two compared states relaxed and with the full k-points, this state lies 302 meV per Co below parallel spins. Of the final runs with clear moments, the lowest is antiferromagnetic, with moments of up to 3.1 μB, and lies 10.6 meV per Co above the ground state.", "This order would keep the crystal's symmetry, but gains by a distortion that changes it, to which another order led.", "Occupations of the d shells' natural orbitals, out of 1 for each spin, with U = 2.3 eV on Co: Co, 1.00 × 3, 0.27 × 2 in both spins.", "A run that starts from free atoms' orbitals, with high parallel spins, ends instead in a metal with moments of 3.1 μB. That lies 129 meV per atom above the lowest state that a search of the orbitals finds, with both on a starting guess that a learned potential had relaxed and DFT hadn't.", "The band gap is indirect, from a point near k = (0.5, 0.5, 0.5) to the zone-boundary point k = (0, 0, 1). The least direct gap lies at the zone-boundary point k = (0.5, 0.5, 0). Here k is in the reciprocal axes of the conventional cell."]}, "run_times": {"relaxation_and_ground_state": ["The learned potential PET-OMat, first guess at the structure, which DFT may not use (10 atoms): 10 s on 4 vCPUs (AMD EPYC).", "r²SCAN+U single point, 2 runs (10 atoms, spin-polarised): 11 s (5×5×5 k-mesh) and 12 s (4×4×4 k-mesh) on 4 vCPUs (Intel Xeon).", "r²SCAN+U search for the lowest filling of the orbitals, 2 runs (10 atoms, 3×3×3 k-mesh, spin-polarised, light settings): 63 s to 3.3 min each on 4 vCPUs (Intel Xeon).", "r²SCAN+U single point, 13 runs: from 5 s (10 atoms, 4×4×4 k-mesh, light settings) to 30 s (20 atoms, 108 k-points, spin-polarised, light settings) on 4 vCPUs (Intel Xeon), summing to 3.3 min.", "r²SCAN+U single point, 2 runs (20 atoms, 192 k-points): 13 s (spin-polarised) and 21 s on 16 vCPUs (Intel Xeon).", "r²SCAN+U relaxation, 3 runs (10 atoms): from 12 s (5×5×5 k-mesh, 6 steps) to 24 s (4×4×4 k-mesh, spin-polarised, 7 steps) on 4 vCPUs (Intel Xeon), summing to 54 s.", "r²SCAN+U relaxation, 3 runs: from 8 s (20 atoms, 36 k-points, 6 steps) to 31 s (20 atoms, 36 k-points, spin-polarised, 12 steps) on 16 vCPUs (Intel Xeon), summing to 50 s.", "r²SCAN+U single point with band energies (10 atoms, 7×7×7 k-mesh, bands at 160 k-points): 11 s on 16 vCPUs (Intel Xeon).", "r²SCAN+U single point with band energies, 2 runs (10 atoms, 7×7×7 k-mesh): 21 s (bands at 45 k-points) and 22 s (bands at 50 k-points) on 4 vCPUs (Intel Xeon).", "Together these used 64 vCPU-minutes."]}}